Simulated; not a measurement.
{"formula": "ScPtCuSn", "space_group": "F-43m", "property": "plasma frequency and Fermi velocity", "method": {"name": "r²SCAN", "program": "The DFT code and BoltzTraP2 26.3.1", "known_error": "In our tests on 28 metals, its plasma frequencies missed the measured ones by 13% in the median and were mostly too high, most of all in the magnets Fe and FeSn, at 1.7 and 2.6 times the measured."}, "notes": ["BoltzTraP2 interpolated the bands from 256 irreducible k-points. The sums over the Fermi surface are at 300 K, without spin–orbit coupling. The plasma frequency is Drude's, unscreened. All electrons are taken to have one mean free path λ, which isn't calculated. Correlations that make electrons heavier are left out."], "structure": {"cell": {"a": 6.476}, "sites": [["Sc", "4a", 0, 0, 0], ["Pt", "4c", 0.25, 0.25, 0.25], ["Cu", "4d", 0.75, 0.75, 0.75], ["Sn", "4b", 0.5, 0.5, 0.5]], "relaxed_in": "r²SCAN", "starting_structure": "a calculated one from the Open Quantum Materials Database"}, "values": {"plasma_frequency_eV": 3.94, "rms_fermi_velocity_1e5_m_per_s": 5.64, "resistivity_times_mean_free_path_1e-16_ohm_m2": 18.2}, "ground_state": {"method": "r²SCAN", "program": "dft", "energy_above_hull_meV_per_atom": 128, "magnetic_order": "none"}, "notes_on_the_results": {"notes": ["On their own k-mesh, these sums have 0.32 states per eV and atom at the Fermi level."]}, "run_times": {"this_property": ["r²SCAN single point with band energies, 5 runs (4 atoms, 9×9×9 k-mesh): from 7 s (bands at 47 k-points) to 18 s (bands at 320 k-points) on 4 vCPUs (AMD EPYC), summing to 58 s.", "BoltzTraP2, band interpolation and Boltzmann transport, 3 runs (4 atoms, 4 bands): from 9 s (47 irreducible k-points) to 10 s (256 irreducible k-points) on 4 vCPUs (Intel Xeon), summing to 28 s.", "Together these used 5.7 vCPU-minutes."]}}